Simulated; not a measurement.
{"formula": "FeRh4CuGa2", "space_group": "P4/mmm", "property": "magnetic moments under pressure", "method": {"name": "r²SCAN, from cells of slightly less and more volume with the shape and atoms relaxed, at 0 K", "program": "dft", "known_error": "In our tests of r²SCAN on three strongly magnetic metals, the net moment's fall with pressure was within 12% of the measured one in two of them, but three times too small in YFe₂, and in 29 crystals whose d ln m/d ln V was 1 or more, another meta-GGA found no magnetic order in half, and typically differed by a factor of two in the rest."}, "notes": ["The remaining notes are on the crystal's structure and ground state.", "r²SCAN can give a metal moments that are too large, or that the real one lacks, and can choose the wrong order."], "structure": {"cell": {"a": 4.21, "c": 5.965}, "sites": [["Fe", "1a", 0, 0, 0], ["Rh", "4i", 0, 0.5, 0.2488], ["Cu", "1d", 0.5, 0.5, 0.5], ["Ga", "1b", 0, 0, 0.5], ["Ga", "1c", 0.5, 0.5, 0]], "relaxed_in": "r²SCAN", "starting_structure": "a calculated one from the Open Quantum Materials Database"}, "values": {"log_moment_slope_with_log_volume": 0.43, "hydrostatic_bulk_modulus_GPa": 217}, "ground_state": {"method": "r²SCAN", "program": "dft", "energy_above_hull_meV_per_atom": 0, "magnetic_order": "ferromagnetic"}, "notes_on_the_results": {"notes": ["With 2% less and more volume (steps of 0.02 in ln V), and the shape and atoms relaxed, in the same magnetic order, the pressure changes by +4.55 and −4.13 GPa, which is a bulk modulus of 217 GPa. Each 1% of volume changes a by 0.32% and c by 0.35%.", "The integral of the spin density's size, which is 0.68 μB per atom, changes by −0.88% when squeezed and by +0.83% when stretched, so d ln m/d ln V is 0.43. The net moment changes by −0.023 and +0.020 μB per formula unit."]}, "run_times": {"this_property": ["r²SCAN relaxation in a fixed cell, 5 runs (8 atoms, 810 k-points, spin-polarised): from 8 s (1 step) to 17 s (3 steps) on 16 vCPUs (AMD EPYC), summing to 68 s."]}}